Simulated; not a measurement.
{"title": "Co-reactant's ligand exchange, on hydroxylated monoclinic ZrO₂(001), with 7.5 bridging OH per nm²: first Zr(NMe₂)₄ binds at O–H and loses NMe₂ as HNMe₂; and in this step H₂O replaces the grafted group's NMe₂ with OH, releasing HNMe₂", "sort": "co-reactant's ligand exchange", "process": "Steps of this sort occur in a co-reactant's half-cycle of atomic layer deposition. These molecules and this surface are one of many combinations that were calculated for comparison, and need not be a working process.", "equation": "O–Zr(NMe₂)₃* + H₂O → O–Zr(NMe₂)₂(OH)* + HNMe₂", "notation": "A star marks what is bound to the surface. The atoms before a grafted atom count the surface's hydrogens that its ligands have taken, and it may be bonded to more. NMe₂ is dimethylamido.", "surface": "hydroxylated monoclinic ZrO₂(001), with 7.5 bridging OH per nm², carrying the product of O–H* + Zr(NMe₂)₄ → O–Zr(NMe₂)₃* + HNMe₂. Its Zr atom is bonded to two O and one OH of the face's own", "molecules": ["Zr(NMe₂)₄, tetrakis(dimethylamido)zirconium (TDMAZ)", "H₂O, water", "HNMe₂, dimethylamine"], "series": [{"series": "on several surfaces: first Zr(NMe₂)₄ binds at X–H and loses NMe₂ as HNMe₂; and in this step H₂O replaces the grafted group's NMe₂ with OH, releasing HNMe₂", "what_changes": "the surface", "here": "hydroxylated monoclinic ZrO₂(001), with 7.5 bridging OH per nm²"}, {"series": "on hydroxylated monoclinic ZrO₂(001), with 7.5 bridging OH per nm²: first M(NMe₂)₄ binds at O–H and loses NMe₂ as HNMe₂; and in this step H₂O replaces the grafted group's NMe₂ with OH, releasing HNMe₂", "what_changes": "the central atom M", "here": "Zr"}, {"series": "on hydroxylated monoclinic ZrO₂(001), with 7.5 bridging OH per nm²: first ZrL₄ binds at O–H and loses L as HL; and in this step H₂O replaces the grafted group's L with OH, releasing HL", "what_changes": "the ligand L", "here": "NMe₂"}, {"series": "on hydroxylated monoclinic ZrO₂(001), with 7.5 bridging OH per nm²: first a precursor of Zr binds at O–H and loses NMe₂ as HNMe₂; and in this step H₂O replaces the grafted group's NMe₂ with OH, releasing HNMe₂", "what_changes": "the rest of the precursor", "here": "Zr(NMe₂)₄"}], "method": {"slab": "The slab was cut from the bulk crystal, with 4 trilayers, of which the lowest is held. Water was split on it, at places that were sought with the learned potential PET-MAD and ranked in r²SCAN+rVV10. Its back has the same ending, which is held too. The cell has r²SCAN+rVV10's own lattice constants. For this record DFT relaxed all but the 36 held atoms of the slab's 147 (Zr₃₃C₆H₃₃N₃O₇₂), in a periodic cell of 10.26 by 10.46 Å at 90° (1.07 nm²) that is 30 Å high. Any DFT that went into making the slab beforehand, as for its lattice constants, was done in our DFT code, another plane-wave PAW code.", "dft": "Plane-wave PAW DFT in VASP 6.6.1, with a cutoff of 500 eV, the Γ point alone, Gaussian smearing of 0.01 eV and a dipole correction. Each gas is one molecule in a box, at the same cutoff. The PAW datasets are VASP's C_GW_new, H_GW, N_GW_new, O_GW_new and Zr_sv_GW, whose projectors are applied in real space on slabs. Structures were converged on r²SCAN+rVV10's own forces, to 0.03 eV/Å unless a doubt says otherwise, by our optimiser, in which a learned potential only chooses the next point. Each energy is then a single point from a fresh start, with its total moment held at a whole number. Where a closed shell on a slab had orbitals that polarise easily, or a narrow gap, a start with opposed moments was tried too, and a triplet if that won, if the gap was narrow or, in r²SCAN+rVV10, if one atom had filled and empty levels close together. A molecule with a small gap was tried at other total moments. Other methods began from r²SCAN+rVV10's moments, and on a slab kept an open shell's total. The lowest state is given, and that search can miss a lower one. The values in HSE06-D3(BJ), rev-vdW-DF2 and RPBE are such single points on r²SCAN+rVV10's structures, and not those methods' own minima or saddles. RPBE has no dispersion term, so can put a state that dispersion binds, as it does a large adsorbed molecule, far too high. Short launches in RPBE start each run, seed its spins, and print the charges of r²SCAN+rVV10's orbitals, which they then hold still. Their energies and forces, of which VASP can warn, aren't used.", "search": "Paths were searched with the potential PET-MAD (PET-MAD-S 1.6, learned from r²SCAN without spin), with D3(BJ) added. From 11 choices of reacting atoms it relaxed 204 poses with the bonds half made, tried to climb from 33 of them to saddles, and drove the bonds from 20 other starts, and found 17 paths, repeats included. The choices were of these sorts: at the grafted Zr, with the molecule's hydrogen going straight to the NMe₂; at the grafted Zr, with the molecule's proton passed on by an OH bonded to two Zr; at the grafted Zr, with the molecule's proton passed on by an OH bonded to three Zr. A second learned potential made 167 further searches for saddles and relaxed 200 poses of the adsorbed gas. The path that is given began as the second potential's proposal. 5 of the lowest paths were then tried in DFT. The record gives one that runs downhill from the gas if there is one, and otherwise the lowest, preferring those without side reactions. Each saddle has a negative curvature in DFT, and was followed down on both sides. A lower path, or another reaction altogether, may exist. Any barrier between the gas and the path's start wasn't searched for in DFT.", "zero_point_terms": "They are harmonic, from the vibrations of 19 atoms at and around the reacting bonds, with all the others held. Each is for r²SCAN+rVV10's own states, and needn't suit a method whose value is between others. DFT's are from central differences of 0.03 Å, which soften the turning of an X–H, so that a free H₂'s or HF's reads up to about 200i cm⁻¹. "}, "known_errors": ["This sort of step missed our check against measurements. Against 4 measured apparent activation energies, of silanes with silica's OH and of water with Al–CH₃, with zero-point terms added, r²SCAN+rVV10 was off by 0.27 eV on average (31% of their mean size), and too low in 2. On the same structures the error was 0.26 eV (30%) in HSE06-D3(BJ), 0.28 eV (33%) in rev-vdW-DF2, 0.48 eV (56%) in RPBE. Of 5 differences over 0.3 eV between those cases, r²SCAN+rVV10 had the right sign in 3, and was off by 0.45 eV (55%) on average. One reference was measured in supercritical CO₂, and one is our slope through two measured rates. No barrier of a metal precursor, or on a nitride, was checked. As a rough test of energies, one molecule's ligand exchanges in r²SCAN+rVV10 released this share of a whole cycle's measured heat, which includes the film's condensation: 72% for Al₂O₃. These checks, and any counts of repeated searches, are from calculations in our DFT code, another code. On our DFT code's structures for 81 cases, VASP's barriers and energies differed from that code's by a mean 0.016 eV in r²SCAN+rVV10 (1.4% of their mean size), by 0.009 eV or less in HSE06-D3(BJ) and RPBE (under 1%), and by 0.031 eV in rev-vdW-DF2 (3%). In the 38 quickest of 64 cases that were repeated whole, r²SCAN+rVV10's values differed by a median 0.013 eV (1%). But three of those searches ended with another path or site, and had values up to fourfold, or 1.5 eV, apart.", "In 97 random steps of this kind, searched with one potential, a second search with twice the tries found a path more than 0.1 eV lower, or one with no barrier, in 16, where barriers averaged 0.9 eV. Three slower ones hadn't ended, and neither search can find a mechanism that wasn't among its routes.", "In our DFT code, a finer k-mesh moved barriers and reaction energies by under 0.01 eV on average (under 1%), and by 0.17 eV at most.", "Energies are electronic ones, extrapolated to no smearing, with no zero-point, thermal or entropy terms and no spin–orbit coupling. They hold for this slab and coverage, and the slab's size wasn't varied for this case."], "doubts": ["Some of these results are doubtful; see the notes after them."], "reacting_bonds": {"site_and_mechanism": "at the grafted Zr, with the molecule's hydrogen going straight to the NMe₂", "bonds_to_form": ["H149–N122", "Zr120–O148"], "bonds_to_break": ["O148–H149"], "bonds_free_to_break_or_stay": ["Zr120–N122"]}, "outcome": "One saddle was found on the path. The path's largest rise is from the path's end to the products apart.", "values": [{"quantity": "barrier", "definition": "The energy of the saddle less that of the adsorbed complex. The path itself starts 0.65 eV above the latter, and no barrier between those two was calculated.", "eV": null}, {"quantity": "saddle's energy from the gas", "definition": "The energy of the saddle less that of the reactants apart. It's negative where the saddle lies below the gas's level.", "eV": null}, {"quantity": "reverse barrier", "definition": "The energy of the saddle less that of the path's end.", "eV": null}, {"quantity": "largest rise", "definition": "Each method's own largest rise from one state to a later one, between the reactants and the products, among the states that it calculated. In r²SCAN+rVV10 it's from the path's end to the products apart.", "eV": null}, {"quantity": "adsorption energy", "definition": "The energy of the adsorbed complex less that of the reactants apart. It's negative where the gas binds, before it reacts. Only places near the reacting sites were searched.", "eV": {"r²SCAN+rVV10": -0.98, "HSE06-D3(BJ)": -0.85, "rev-vdW-DF2": -0.82, "RPBE": -0.12}, "agreement": "The slab's 3 methods with dispersion agree on the sign, and span 0.16 eV, or 16% of r²SCAN+rVV10's value. RPBE, without dispersion, has the same sign as r²SCAN+rVV10.", "zero_point_term_to_add_eV": {"r²SCAN+rVV10": 0.1}}, {"quantity": "reaction energy", "definition": "The energy of the products apart less that of the reactants apart. It's negative where the step releases energy. The surface after was relaxed from this path's end, and may not be in its lowest form.", "eV": {"r²SCAN+rVV10": -0.43, "HSE06-D3(BJ)": -0.36, "rev-vdW-DF2": -0.38, "RPBE": -0.52}, "agreement": "The slab's 3 methods with dispersion agree on the sign, and span 0.07 eV, or 16% of r²SCAN+rVV10's value. RPBE, without dispersion, has the same sign as r²SCAN+rVV10.", "zero_point_term_to_add_eV": {"r²SCAN+rVV10": 0.06}}, {"quantity": "reaction energy to the lowest product found", "definition": "The same equation's energy, to the lowest product of a separate search over sites and conformers, which a learned potential proposed and DFT relaxed. No path to that product was calculated. This case's series take this value. Its route or site, before it relaxed: at the grafted Zr, with the molecule's proton passed on by an OH bonded to two Zr. In it Zr99 is bonded to O107, O89, O88, O103, O115, O148 and O83; O114 is bonded to H149, Zr100 and Zr95; Zr120 is bonded to N140, N122, O148, O103, O113 and O105; O148 is bonded to H150, Zr120 and Zr99; H149 is bonded to O114.", "eV": {"r²SCAN+rVV10": -0.97, "HSE06-D3(BJ)": -0.89, "rev-vdW-DF2": -0.95, "RPBE": -1.78}, "agreement": "The slab's 3 methods with dispersion agree on the sign, and span 0.08 eV, or 8% of r²SCAN+rVV10's value. RPBE, without dispersion, has the same sign as r²SCAN+rVV10."}, {"quantity": "reaction energy before anything leaves", "definition": "The energy of the path's end less that of the reactants apart.", "eV": {"r²SCAN+rVV10": -1.47, "HSE06-D3(BJ)": -1.32, "rev-vdW-DF2": -1.25, "RPBE": -0.17}, "agreement": "The slab's 3 methods with dispersion agree on the sign, and span 0.22 eV, or 15% of r²SCAN+rVV10's value. RPBE, without dispersion, has the same sign as r²SCAN+rVV10.", "zero_point_term_to_add_eV": {"r²SCAN+rVV10": 0.15}}, {"quantity": "desorption energy of what leaves", "definition": "The energy of the products apart less that of the path's end. It includes the surface's relaxation afterwards, and no barrier to it was searched for.", "eV": {"HSE06-D3(BJ)": 0.96, "rev-vdW-DF2": 0.87, "RPBE": -0.35}, "zero_point_term_to_add_eV": {"r²SCAN+rVV10": -0.09}}], "notes": ["No rate is given, since the barrier or the vibrations that were calculated don't support one.", "HSE06-D3(BJ)'s exact exchange is on VASP's coarser grid (PRECFOCK = Fast). "], "states": {"about": "All of these are r²SCAN+rVV10's, unless a key names another method. An atom's number is its place in the cell, and a bonded neighbour is any atom within about 1.3 times the sum of the covalent radii, which at a saddle can be a mere contact. Energies count from the surface before the step, with any arriving gas far away. An imaginary wavenumber is from DFT's curvature along a direction that the optimiser's model gave, so its size is roughly a lower limit. Stiff vibrations are the harmonic ones above 1300 cm⁻¹, of the atoms around the reacting bonds alone. A slab's gap and edges are those of the whole thin slab at its k-points, surface states and underside included, so they aren't the material's own. Where a molecule has no bound empty level, its LUMO is a state of its box. The dipole is the whole cell's, and is positive where its positive end is on top. Bader's charges are from VASP's smooth valence density, in basins that critic2 found, and in tests lay up to 0.23 e from those of our DFT code (about 6% of Si's, and 10% of H's). ", "in_order": [{"state": "the surface before the step", "is": "a minimum", "lengths_Å": {"Zr120–N122": 2.08}, "bonded_neighbours_Å": {"Zr120": "N122 2.08, N140 2.09, N131 2.20, O103 2.16, O113 2.23, O105 2.28", "N122": "C123 1.45, C121 1.45, Zr120 2.08"}, "bader_charges_e": {"Zr120": 2.52, "N122": -1.27}, "gap_eV": {"r²SCAN+rVV10": 2.55, "HSE06-D3(BJ)": 3.47}, "band_edges_from_the_vacuum_eV": {"r²SCAN+rVV10": {"highest_filled": -4.79, "lowest_empty": -2.24}, "HSE06-D3(BJ)": {"highest_filled": -5.38, "lowest_empty": -1.92}}, "dipole_e_Å": 0.26}, {"state": "the arriving gas", "is": "a molecule of H₂O", "lengths_Å": {"O148–H149": 0.96}, "stiff_vibrations_per_cm": [1629, 3778, 3882], "bonded_neighbours_Å": {"O148": "H149 0.96, H150 0.96", "H149": "O148 0.96"}, "bader_charges_e": {"O148": -1.25, "H149": 0.62}, "homo_lumo_gap_eV": {"r²SCAN+rVV10": 7.19, "HSE06-D3(BJ)": 7.95}}, {"state": "the adsorbed complex", "is": "a minimum off the path, the lowest that was found with the gas whole, which may lie at another site", "energy_eV": -0.98, "lengths_Å": {"O148–H149": 0.97, "O148–Zr97": 2.4, "H150–O107": 1.97}, "bonded_neighbours_Å": {"Zr97": "O92 2.03, O105 2.06, O86 2.11, O102 2.12, O113 2.18, O81 2.21, O148 2.40", "O107": "Zr95 2.03, Zr99 2.05", "O148": "H149 0.97, H150 0.98, Zr97 2.40", "H149": "O148 0.97", "H150": "O148 0.98"}, "bader_charges_e": {"Zr97": 2.67, "O107": -1.28, "O148": -1.35, "H149": 0.67, "H150": 0.68, "sum over the atoms from the gas": 0.0}, "gap_eV": {"r²SCAN+rVV10": 2.79, "HSE06-D3(BJ)": 3.72}, "dipole_e_Å": 0.31, "other_bonds_since_the_reactants": "Zr97–O148 formed"}, {"state": "the path's start", "is": "a minimum", "energy_eV": -0.34, "lengths_Å": {"H149–N122": 1.84, "Zr120–O148": 2.38, "O148–H149": 1.0, "Zr120–N122": 2.17}, "other_bonds_since_the_reactants": "Zr97–N140 formed"}, {"state": "the saddle", "is": "a saddle", "lengths_Å": {"H149–N122": 1.56, "Zr120–O148": 2.32, "O148–H149": 1.07, "Zr120–N122": 2.23}, "angles_deg": {"O148–H149–N122": 144, "Zr120–N122–H149": 72, "H149–O148–Zr120": 75, "N122–Zr120–O148": 67}, "bonded_neighbours_Å": {"Zr120": "O105 2.11, O103 2.12, O113 2.20, O148 2.32, N131 2.22, N122 2.23, N140 2.35, H149 2.29", "N122": "C123 1.46, C121 1.46, Zr120 2.23", "O148": "H150 0.96, H149 1.07, Zr120 2.32", "H149": "O148 1.07, Zr120 2.29"}, "bader_charges_e": {"Zr120": 2.59, "N122": -1.29, "O148": -1.32, "H149": 0.62}, "gap_eV": {"r²SCAN+rVV10": 3.08, "HSE06-D3(BJ)": 4.06}, "dipole_e_Å": 0.49, "other_bonds_since_the_reactants": "Zr97–N140 formed"}, {"state": "the path's end", "is": "a minimum", "energy_eV": -1.47, "lengths_Å": {"H149–N122": 1.02, "Zr120–O148": 2.02, "O148–H149": 2.23, "Zr120–N122": 2.47}, "bonded_neighbours_Å": {"Zr120": "O148 2.02, O105 2.08, O113 2.17, O103 2.23, N131 2.25, N140 2.37, N122 2.47", "N122": "H149 1.02, C123 1.48, C121 1.48, Zr120 2.47", "O148": "H150 0.96, Zr120 2.02", "H149": "N122 1.02"}, "bader_charges_e": {"Zr120": 2.6, "N122": -1.2, "O148": -1.29, "H149": 0.45}, "gap_eV": {"r²SCAN+rVV10": 3.21, "HSE06-D3(BJ)": 4.21}, "dipole_e_Å": 0.51, "other_bonds_since_the_reactants": "Zr97–N140 formed"}, {"state": "the surface after the step", "is": "a minimum", "lengths_Å": {"Zr120–O148": 1.96}, "stiff_vibrations_per_cm": [3781, 3901], "bonded_neighbours_Å": {"Zr120": "O148 1.96, O105 2.07, O103 2.11, O113 2.17, N131 2.20, N140 2.33", "O148": "H150 0.96, Zr120 1.96"}, "bader_charges_e": {"Zr120": 2.59, "O148": -1.31}, "gap_eV": {"r²SCAN+rVV10": 3.16, "HSE06-D3(BJ)": 4.17}, "band_edges_from_the_vacuum_eV": {"r²SCAN+rVV10": {"highest_filled": -5.25, "lowest_empty": -2.08}, "HSE06-D3(BJ)": {"highest_filled": -5.89, "lowest_empty": -1.72}}, "dipole_e_Å": 0.36, "other_bonds_since_the_reactants": "Zr97–N140 formed"}, {"state": "the leaving gas", "is": "a molecule of C₂H₇N", "lengths_Å": {"H149–N122": 1.01}, "bonded_neighbours_Å": {"N122": "H149 1.01, C121 1.45, C123 1.45", "H149": "N122 1.01"}, "bader_charges_e": {"H149": 0.39}, "homo_lumo_gap_eV": {"r²SCAN+rVV10": 5.13, "HSE06-D3(BJ)": 5.61}}]}, "structures": {"about": "Positions in Å of the reacting groups and the atoms that hold them, with the vacuum along +z. The slab is periodic in its plane, so two bonded atoms may be printed a cell apart. The minima and saddles are r²SCAN+rVV10's.", "the path's start": "O103 0.57 4.24 16.48; O105 2.20 6.43 16.76; O113 2.99 3.69 17.00; Zr120 1.61 4.94 18.17; C121 0.21 2.19 18.98; N122 1.27 3.13 19.32; C123 2.33 2.42 20.02; H124 0.63 1.28 18.52; H125 -0.33 1.86 19.89; H126 -0.51 2.62 18.29; H127 1.95 1.89 20.91; H128 3.13 3.09 20.35; H129 2.79 1.65 19.37; N131 -0.35 5.96 18.40; N140 3.87 5.59 18.46; O148 1.66 5.47 20.50; H149 1.33 4.52 20.52; H150 2.54 5.49 20.89", "the saddle": "O103 0.57 4.23 16.49; O105 2.19 6.42 16.76; O113 2.99 3.70 17.02; Zr120 1.62 4.96 18.17; C121 0.22 2.17 19.01; N122 1.29 3.10 19.34; C123 2.39 2.35 19.96; H124 0.62 1.28 18.51; H125 -0.31 1.82 19.91; H126 -0.51 2.62 18.33; H127 2.04 1.77 20.82; H128 3.18 3.02 20.31; H129 2.83 1.63 19.25; N131 -0.35 5.96 18.38; N140 3.86 5.61 18.46; O148 1.60 5.32 20.46; H149 1.30 4.30 20.34; H150 2.45 5.35 20.91", "the path's end": "O103 0.56 4.21 16.51; O105 2.18 6.43 16.79; O113 2.96 3.69 17.08; Zr120 1.70 5.03 18.24; C121 0.06 1.96 18.84; N122 1.05 2.93 19.36; C123 2.22 2.22 19.91; H124 0.59 1.28 18.18; H125 -0.38 1.37 19.65; H126 -0.72 2.47 18.28; H127 1.93 1.50 20.69; H128 2.91 2.95 20.35; H129 2.71 1.68 19.10; N131 -0.34 5.99 18.35; N140 3.98 5.64 18.37; O148 1.78 5.34 20.24; H149 0.64 3.44 20.14; H150 2.43 5.90 20.68"}, "notes_on_the_results": {"doubts": ["The path's start lies 0.65 eV above the adsorbed complex. No path up to it was converged, so a higher saddle may lie there. Or a much easier way may start from that complex.", "In the adsorbed complex, from which the barrier counts, the gas is bonded to Zr97 and not to the reacting site. It binds there by 0.98 eV in r²SCAN+rVV10, so much of that value may be its release, and not the reaction's own barrier.", "This path's product lies 0.5 eV above the lowest that was found in r²SCAN+rVV10, so the rise to it is this path's alone, and the step's may be far lower."]}, "run_times": ["search for the lowest product with the learned potential PET-MAD and D3(BJ), 2 runs (150 to 157 atoms): 492 to 1,501 s each on 16 vCPUs (AMD EPYC, Intel Xeon).", "first guesses at the step's saddles with the learned potential PET-MAD and D3(BJ), 2 runs (150 to 157 atoms): 604 to 1,144 s each on 16 vCPUs (AMD EPYC, Intel Xeon).", "relaxations with a learned potential, and not DFT, 3 runs (140 to 150 atoms): 33 to 77 s each on one shared H100.", "checks of the proposed structures with the learned potential PET-MAD and D3(BJ), 3 runs (150 to 157 atoms): 74 to 512 s each on 8 vCPUs (AMD EPYC, Intel Xeon).", "r²SCAN+rVV10 relaxation in VASP, with the learned potential PET-MAD choosing the steps, 16 runs (120 to 150 atoms): 412 to 2,604 s each on 32 vCPUs (AMD EPYC, Intel Xeon).", "r²SCAN+rVV10 single point in VASP, after a rough start in RPBE, 19 runs (120 to 150 atoms): 258 to 608 s each on 32 vCPUs (AMD EPYC, Intel Xeon).", "r²SCAN+rVV10 relaxation of a molecule in VASP, with the learned potential PET-MAD choosing the steps, 6 runs (3 to 37 atoms): 92 to 2,832 s each on 8 vCPUs (AMD EPYC, Intel Xeon).", "r²SCAN+rVV10 single point of a molecule in VASP, after a rough start in RPBE, 4 runs (3 to 37 atoms): 86 to 301 s each on 8 vCPUs (AMD EPYC, Intel Xeon).", "relaxations with the learned potential PET-MAD and D3(BJ), 2 runs (140 to 147 atoms): 300 to 412 s each on 16 vCPUs (AMD EPYC).", "search for the step's paths with the learned potential PET-MAD and D3(BJ) (150 atoms): 11,495 s on 16 vCPUs (AMD EPYC).", "searches for saddles and their ends with a learned potential, and not DFT, 3 runs (150 atoms): 14 to 1,039 s each on one shared H100.", "turning groups about their bonds, with no energies: 3 s on 4 vCPUs (AMD EPYC).", "r²SCAN+rVV10 search for saddles and their ends in VASP, with the learned potential PET-MAD choosing the steps (150 atoms): 14,183 s on 32 vCPUs (AMD EPYC).", "rev-vdW-DF2 single point in VASP, after a rough start in RPBE, 6 runs (140 to 150 atoms): 214 to 628 s each on 16 vCPUs (AMD EPYC, Intel Xeon).", "RPBE single point in VASP, after a rough start in RPBE, 6 runs (140 to 150 atoms): 249 to 470 s each on 16 vCPUs (AMD EPYC, Intel Xeon).", "HSE06-D3(BJ) single point in VASP, after a rough start in RPBE, 6 runs (140 to 150 atoms): 506 to 1,145 s each on 32 vCPUs (AMD EPYC, Intel Xeon).", "rev-vdW-DF2 single point of a molecule in VASP, after a rough start in RPBE, 2 runs (3 to 10 atoms): 31 to 48 s each on 8 vCPUs (AMD EPYC, Intel Xeon).", "RPBE single point of a molecule in VASP, after a rough start in RPBE, 2 runs (3 to 10 atoms): 17 to 24 s each on 8 vCPUs (AMD EPYC).", "HSE06-D3(BJ) single point of a molecule in VASP, after a rough start in RPBE, 2 runs (3 to 10 atoms): 25 to 38 s each on 8 vCPUs (AMD EPYC, Intel Xeon).", "r²SCAN+rVV10 force constants by finite differences in VASP, 5 runs (140 to 150 atoms): 4,934 to 12,794 s each on 32 vCPUs (AMD EPYC, Intel Xeon).", "r²SCAN+rVV10 force constants by finite differences in VASP, 2 runs (3 to 10 atoms): 363 to 1,688 s each on 8 vCPUs (AMD EPYC)."]}